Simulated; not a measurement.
{"formula": "AgCu2TaSe4", "space_group": "P-42m", "property": "orbital make-up of the electronic states", "method": {"name": "r²SCAN+rVV10, with Löwdin's projections of the states", "program": "our DFT code", "known_error": "In our tests on 61 crystals, our DFT code and VASP agreed within 0.05 eV on a centre and 1 point on a share nine times in ten, but another choice of orbitals often changes a share by 10 to 60% of itself, and typically moves a centre by 0.1 eV, or by 0.3 for an early metal's d and 0.7 for a metal's p."}, "notes": ["Our DFT code projects the states on free atoms' orbitals, made orthogonal by Löwdin's method, and our own script averages over energy, so counts and shares are approximate.", "A shell's centre is the mean energy of the middle 80% of its filled states, over all its element's atoms, and its marks are the means around their 10% and 90% points. Its count includes its share of the bonds, so a formally empty shell has one too.", "Energies are from the valence-band top, and states are counted down to −12 eV, or −17 for Ta 5d and Se 4p. A shell may have gaps between its marks, so its centre is a mean and needn't be a level. Weight in a distant band can pull a mark far out, and the centre too.", "The shares of the highest filled and the lowest empty state are means over any states that are degenerate with them. Those within 0.3 eV can differ, since a flatter band nearby can outweigh that state.", "The rest of the states lies in shells that aren't named, such as most elements' outer s, or in no orbital, as between the atoms. Most metals' empty p shells aren't projected on, so their neighbours' counts and shares take in part of that weight.", "These states are calculated without spin–orbit coupling, which would split Se 4p and Ta 5d.", "The remaining notes are on the crystal's structure and ground state.", "r²SCAN+rVV10 puts Cu's and Ag's filled d levels too high, so such a compound's gap is typically 0.6 to 1.1 eV too narrow, and can close."], "structure": {"cell": {"a": 5.651, "c": 6.056}, "sites": [["Ag", "1a", 0, 0, 0], ["Cu", "2f", 0.5, 0, 0.5], ["Ta", "1c", 0, 0, 0.5], ["Se", "4n", 0.2555, 0.2555, 0.2748]], "relaxed_in": "r²SCAN+rVV10", "starting_structure": "a calculated one, made by putting other elements into a structure from the Materials Project or the Crystallography Open Database and relaxing it with the learned potential PET-OMat"}, "values": {"filled_shells": {"Ag 4d": {"electrons_per_atom": 9.8, "centre_eV": -4.01, "lower_mark_eV": -5.1, "upper_mark_eV": -2.3}, "Cu 3d": {"electrons_per_atom": 9.7, "centre_eV": -2.28, "lower_mark_eV": -3.8, "upper_mark_eV": -1.0}, "Ta 5d": {"electrons_per_atom": 4.0, "centre_eV": null, "lower_mark_eV": null, "upper_mark_eV": -1.2}, "Se 4p": {"electrons_per_atom": 4.6, "centre_eV": -3.26, "lower_mark_eV": -5.2, "upper_mark_eV": -0.7}}, "shares_within_0.3_eV_of_the_valence_band_top_percent": {"Se 4p": 63, "Cu 3d": 26, "Ag 4d": 8, "the rest": 3}, "shares_within_0.3_eV_of_the_conduction_band_bottom_percent": {"Ta 5d": 48, "Se 4p": 24, "Cu 3d": 5, "Ag 4d": 2, "the rest": 21}, "shares_of_the_highest_filled_state_percent": {"Se 4p": 65, "Cu 3d": 25, "Ag 4d": 8, "the rest": 2}, "shares_of_the_lowest_empty_state_percent": {"Ta 5d": 55, "Se 4p": 24, "Cu 3d": 6, "Ag 4d": 2, "the rest": 13}}, "ground_state": {"method": "r²SCAN+rVV10", "program": "our DFT code", "energy_above_hull_meV_per_atom": 0, "magnetic_order": "none"}, "notes_on_the_results": {"notes": ["Part of Ta 5d lies far down, among the s bands, which pull its lower mark down to −8.3 eV, and can pull its centre too, which comes out at −3.22 eV, so neither is given as a value."]}, "run_times": {"this_property": ["Our DFT code, r²SCAN+rVV10 single point with density of states (8 atoms, 100 k-points, 900-point k-mesh for the density of states): 20 s on 16 vCPUs (AMD EPYC)."]}}